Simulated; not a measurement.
{"formula": "Rb2CdCl4", "space_group": "I4/mmm", "property": "surface energy and band edges", "of": {"face": "(1 0 1)", "termination": "half a plane of Cl, with Rb at 0.69 Å beneath it as cut"}, "method": {"name": "r²SCAN+rVV10 on a slab, with HSE06 for the band edges that are marked so", "program": "dft", "known_error": "In our tests on ten faces, ionisation energies were on average 0.4 eV off in HSE06 and 0.8 in r²SCAN, and up to 1.1 and 1.7 too low (MgO), and seven faces' affinities 0.3 and 0.4 eV off on average, and up to 0.9 and 1.2; the surface energy is untested."}, "notes": ["The cut leaves half of one plane on each side, and a face that ends in a whole plane can have very different values.", "The cut breaks 18.3 Rb–Cl (3.43 to 3.67 Å) and 2.3 Cd–Cl (2.59 Å) bonds per nm², for the two new faces together.", "The slab is bare and stoichiometric. A learned potential (PET-OMat) chose its cut and starting positions, from which r²SCAN+rVV10 relaxed it, with its middle held. A reconstruction may have been missed.", "The remaining notes are on the crystal's structure and ground state.", "The gap of a halide in r²SCAN+rVV10 is typically 25 to 35% too narrow, by our tests."], "caution": "The crystal's structure or ground state is in some doubt; see the notes after the results.", "structure": {"cell": {"a": 5.17, "c": 16.116}, "sites": [["Rb", "4e", 0, 0, 0.3605], ["Cd", "2a", 0, 0, 0], ["Cl", "4c", 0, 0.5, 0], ["Cl", "4e", 0, 0, 0.1613]], "relaxed_in": "r²SCAN+rVV10", "starting_structure": "a calculated one from the Materials Project", "slab": {"atoms": 70, "thickness_A": 24.6, "surface_cell": {"a": 8.85, "b": 10.34, "gamma": 73.0}}}, "values": {"surface_energy_J_per_m2": 0.3, "ionisation_energy_eV": 6.58, "electron_affinity_eV": 2.73, "ionisation_energy_hse06_eV": 7.1, "electron_affinity_hse06_eV": 2.52, "gap_at_face_eV": 3.85, "tensile_surface_stress_averaged_over_directions_N_per_m": -0.1, "outer_atoms_move_out_from_slab_middle_A": {"Cl": 0.09}}, "ground_state": {"method": "r²SCAN+rVV10", "program": "dft", "energy_above_hull_meV_per_atom": 16, "magnetic_order": "none"}, "notes_on_the_results": {"notes": ["The remaining notes are on the crystal's structure and ground state.", "Learned potentials relaxed some other structures of this formula and put them higher, and DFT didn't calculate them, so one may still be lower."]}, "run_times": {"this_property": ["The learned potential PET-OMat, first guess at the structure, which DFT may not use (7 atoms): 12 s on 4 vCPUs (Intel Xeon).", "The learned potential PET-OMat, screening and relaxations of candidate slabs, 3 runs (at most 128 atoms): from 50 s (1 face) to 4.4 min (14 faces) on 16 vCPUs (Intel Xeon), summing to 7.0 min.", "r²SCAN+rVV10 relaxation in a fixed cell, 6 runs (cell with vacuum): from 9 s (14 atoms, 16 k-points, 4 steps) to 63 s (70 atoms, 4 k-points, 7 steps) on 16 vCPUs (AMD EPYC), summing to 3.1 min.", "r²SCAN+rVV10 single point, 7 runs: from 8 s (7 atoms, 48 k-points) to 26 s (28 atoms, 4 k-points, cell with vacuum) on 4 vCPUs (AMD EPYC), summing to 1.7 min.", "r²SCAN+rVV10 single point, 5 runs (cell with vacuum): from 13 s (28 atoms, 9 k-points) to 35 s (70 atoms, 6 k-points) on 16 vCPUs (AMD EPYC), summing to 1.7 min.", "r²SCAN+rVV10 single point with band energies, 3 runs (cell with vacuum): from 14 s (21 atoms, 16 k-points, bands at 17 k-points) to 1.9 min (70 atoms, 6 k-points, bands at 17 k-points) on 16 vCPUs (AMD EPYC), summing to 2.9 min.", "r²SCAN+rVV10 single point with band energies (7 atoms, 32 k-points, bands at 1 k-point): 6 s on 4 vCPUs (AMD EPYC).", "HSE06 single point with band energies (7 atoms, 32 k-points, bands at 2 k-points): 11 s on 16 vCPUs (AMD EPYC).", "HSE06 single point, 3 runs (cell with vacuum): from 14 s (14 atoms, 9 k-points) to 75 s (42 atoms, 4 k-points) on 16 vCPUs (AMD EPYC), summing to 2.2 min.", "Together these used 4.7 vCPU-hours.", "These runs were for 3 cuts of its faces together."]}}